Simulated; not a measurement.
{"formula": "Sr2SnGe3", "space_group": "Pnma", "property": "electric field gradients and quadrupole couplings", "method": {"name": "r²SCAN", "program": "dft", "known_error": "In our tests on 74 crystals, 83 quadrupole couplings of various elements lay typically 10% from the measured ones, and within 25% four times in five, though small ones can be far off."}, "notes": ["The gradients are for atoms at rest. Vzz is the tensor's principal value of largest size. A coupling is the size of eQVzz/h, for the isotope's tabulated quadrupole moment Q (Stone, IAEA, INDC(NDS)-0833, 2021). A site's number counts its element's sites in the structure's order.", "Spin–orbit coupling is left out, which can move the gradients at and beside Sn. In our tests it moved some heavy elements' by next to nothing, and Bi's in Bi₂Se₃ by over half."], "caution": "Some of these results are doubtful; see the notes after them.", "values": {"sites": {"Sr1": {"Vzz_1e21_V_per_m2": -1.29, "asymmetry": 0.53, "isotope": "87Sr", "quadrupole_coupling_size_MHz": 9.51, "highest_NQR_line_MHz": 1.55}, "Sr2": {"Vzz_1e21_V_per_m2": -1.89, "asymmetry": 0.1, "isotope": "87Sr", "quadrupole_coupling_size_MHz": 13.9, "highest_NQR_line_MHz": 2.32}, "Sn": {"Vzz_1e21_V_per_m2": -2.75, "asymmetry": 0.91}, "Ge1": {"Vzz_1e21_V_per_m2": -10.2, "asymmetry": 0.32, "Vzz_axis": "along b", "isotope": "73Ge", "quadrupole_coupling_size_MHz": 48.4, "highest_NQR_line_MHz": 8.0}, "Ge2": {"Vzz_1e21_V_per_m2": 8.74, "asymmetry": 0.34, "Vzz_axis": "along b", "isotope": "73Ge", "quadrupole_coupling_size_MHz": 41.4, "highest_NQR_line_MHz": 6.84}, "Ge3": {"Vzz_1e21_V_per_m2": -12.2, "asymmetry": 0.48, "Vzz_axis": "along b", "isotope": "73Ge", "quadrupole_coupling_size_MHz": 58.0, "highest_NQR_line_MHz": 9.49}}}, "structure": {"cell": {"a": 7.184, "b": 4.74, "c": 19.232}, "sites": [["Sr", "4c", 0.1634, 0.25, 0.084], ["Sr", "4c", 0.1904, 0.25, 0.2964], ["Sn", "4c", 0.4565, 0.25, 0.9338], ["Ge", "4c", 0.1336, 0.25, 0.6935], ["Ge", "4c", 0.2305, 0.25, 0.4653], ["Ge", "4c", 0.486, 0.25, 0.6876]], "relaxed_in": "r²SCAN", "starting_structure": "a calculated one from the Alexandria database"}, "ground_state": {"method": "r²SCAN", "program": "dft", "energy_above_hull_meV_per_atom": 65, "magnetic_order": "none"}, "notes_on_the_results": {"notes": ["By Löwdin's projections, Ge1's p orbital along the axis of Vzz holds 1.17 electrons, and the two across it 0.87 each on average; Ge2's p orbital along the axis of Vzz holds 0.85 electrons, and the two across it 1.04 each on average; Ge3's p orbital along the axis of Vzz holds 1.15 electrons, and the two across it 0.85 each on average. These counts move charge from anions to cations, so they compare only between sites with like neighbours, and to about 0.03 electron. In our tests such counts followed large changes of a gradient, but not always those of about 10%.", "At Sr1, Sr2 and Sn, a coarser mesh of k-points may change the gradient by up to a quarter, or by 0.04 × 10²¹ V/m² where it is small.", "Where the asymmetry is near 1, Vzz's sign and axis say little."]}, "run_times": {"this_property": ["r²SCAN single point with electric field gradients, 2 runs (24 atoms): 45 s (140 k-points) and 61 s (280 k-points) on 16 vCPUs (Intel Xeon).", "r²SCAN single point (24 atoms, 140 k-points): 40 s on 16 vCPUs (Intel Xeon).", "Together these used 39 vCPU-minutes."]}}